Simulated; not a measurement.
{"formula": "CrCl3", "space_group": "C2/m", "property": "quasiparticle band gap", "method": {"name": "G₀W₀ from r²SCAN, without phonons or spin–orbit coupling, but for the values that name the coupling", "program": "VASP 6.6.1", "known_error": "In our tests on 16 magnetic insulators of 3d metals, G₀W₀ from r²SCAN missed the measured gap, mostly an optical one, by 0.35 eV on average and by 1.1 at worst, and was usually too narrow."}, "notes": ["The d orbitals of Cr are filled as in the ground state, but neither r²SCAN nor G₀W₀ has a U.", "The least direct gap is taken within one spin.", "Excitations within a partly filled d shell can absorb light far below this gap.", "VASP gives the quasiparticle levels, in the ground state's magnetic order, and our own scripts extrapolate them in k-points and basis and interpolate them between k-points.", "Coordinates of k are in the reciprocal axes of the conventional cell.", "The remaining notes are on the crystal's structure and ground state.", "r²SCAN+U+rVV10 can choose the wrong magnetic order, or give one to a crystal that really has none."], "caution": "Some of these results are doubtful; see the notes after them.", "values": {"band_gap_eV": 4.11, "gap_type": "indirect, but nearly direct", "valence_top_at": "zone-boundary point k = (0, 1, 0)", "conduction_bottom_at": "zone-boundary point k = (0, 1, 0.5)", "least_direct_gap_eV": 4.14, "least_direct_gap_at": "zone-boundary point k = (0, 1, 0)", "numerical_error_eV": 0.08, "band_gap_with_spin_orbit_eV": 4.11, "band_gap_in_r²SCAN_eV": 2.38, "distance_between_the_two_spins'_valence_tops_eV": 1.21, "distance_between_the_two_spins'_conduction_bottoms_eV": 0.44, "quasiparticle_weight_at_valence_top": 0.72, "quasiparticle_weight_at_conduction_bottom": 0.71}, "measured": ["Measured: optical gap 3.1 eV (monoclinic layered, optical transmission)."], "structure": {"cell": {"a": 5.976, "b": 10.345, "c": 6.086, "beta": 108.55}, "sites": [["Cr", "4g", 0, 0.1666, 0], ["Cl", "4i", 0.2211, 0, 0.2331], ["Cl", "8j", 0.251, 0.3236, 0.2307]], "relaxed_in": "r²SCAN+U+rVV10 (U = 1 eV on Cr)", "starting_structure": "a calculated one from the Materials Project"}, "ground_state": {"method": "r²SCAN+U+rVV10", "program": "our DFT code", "energy_above_hull_meV_per_atom": 0, "band_gap_eV": 2.58, "magnetic_order": "ferromagnetic", "kind_of_order_is_decided_in_this_method": false}, "notes_on_the_results": {"notes": ["Both edges belong to the majority spin.", "Other k-points, in another valley or along a flat band, lie so near an edge in energy that whether the gap is direct is too close to tell.", "The valence top of the majority spin lies 1.21 eV above the other spin's, and the conduction bottom of the majority spin lies 0.44 eV below the other spin's. The two bottoms lie 0.88 eV apart in r²SCAN+U+rVV10 and 0.58 eV apart in r²SCAN.", "By their charge within the atoms' spheres, the states at the top are 50% Cr d and 35% Cl p, and those at the bottom 68% Cr d and 16% Cl p. Those at the other spin's bottom are 67% Cr d. In these runs r²SCAN's own gap is 2.38 eV. The electrons' permittivity ε∞, in the RPA on r²SCAN's orbitals, is 3.6 on the finest mesh. The quasiparticles' weights Z are 0.72 at the top and 0.71 at the bottom.", "Convergence: meshes of 3 and 8 k-points, with the screening and the empty bands cut off at 100 eV, put the two edge states 4.12 eV apart. Extrapolating the mesh changes that by +0.01 eV, and extrapolating the basis by −0.02 eV. These steps are numerical, and only their sum is G₀W₀'s gap. The basis's effect was found on a coarse mesh, with cutoffs of up to 330 eV, and carried to these states by a fit on their orbitals. The gap's numerical error is about ±0.08 eV, mostly from the basis. The error of the conduction bottoms' distance is about ±0.09 eV.", "With spin–orbit coupling and the spins along c, the gap is 4.11 eV and the two spins' conduction bottoms lie 0.44 eV apart. The shifts are those of like states in self-consistent r²SCAN+U, at the edges' k-points and others near them in energy. That run has a U of 4 eV, starts from the collinear filling of the d orbitals, and tries no other.", "The remaining notes are on the crystal's structure and ground state.", "The magnetic order is undecided, since the lowest states are too close to rank with confidence.", "The gap depends on the order: in r²SCAN+U+rVV10 and on the same k-points, another state, with opposed spins and no net moment, has a gap that is 0.20 eV wider."]}, "run_times": {"this_property": ["Our DFT code, r²SCAN+U+rVV10 single point with band energies (8 atoms, 240 k-points, bands at 1 k-point, spin-polarised): 12 s on 16 vCPUs (Intel Xeon)."]}}